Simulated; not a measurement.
{"material": "amorphous Hf₀.₇Ga₀.₃O₁.₈₅ on In₂AsP", "family": "amorphous insulators on silicon, germanium and other cubic channels", "design": {"channel": "In2AsP", "host": "Hf", "guest": "Ga", "share": 0.3, "nitrogen": 0}, "what": "one periodic stack of amorphous Hf₀.₇Ga₀.₃O₁.₈₅ and In₂AsP(001), with two interfaces", "formula": "Ga16Hf37In48As20O110P20", "method": "A stack is periodic, with two abrupt interfaces on In₂AsP(001), and has no native oxide, interlayer, hydrogen or fixed charge. Both of the channel's faces end in In. The insulator has just enough extra anions to take the electrons of the faces' cut bonds. The channel is an unstrained, ordered cell of eight atoms, and not a random alloy. The insulator was melted and quenched between the faces by the learned potential PET-MAD, with every mass set to 25 u, under restraints that keep the channel whole, its back bonds free of anions, the anions apart and the film unpolarised. Then r²SCAN relaxed it for up to about eight steps at one k-point, with the channel's inner planes held, and lined up the two sides by the potentials at their atoms. The insulator's edges are medians over 6 cells of the glass alone, which PET-MAD quenched and r²SCAN relaxed. They are from PBE0 with 1/ε∞ of exact exchange, in one snapshot of PET-MAD's zero-point and 300 K vibrations. The channel's edges are HSE06's at r²SCAN's lattice, with the valence edge raised as spin–orbit coupling raises r²SCAN's. The code is our DFT code, but for the channel's lattice and spin–orbit shift and the glass's ε∞, which are VASP's.", "check_against_measurements": {"summary": "This method failed its check, against internal photoemission from one group on 12 channels and photoemission from seven groups on silicon. Between channels, a change in the insulator's conduction edge over the channel's valence edge was 0.68 eV off (root mean square), where 0.5 was allowed and predicting no change gives 0.70. A change of insulator was 0.69 eV off for electrons, against 0.64, and 0.87 for holes, against 0.92. Without silica, both were about twice as far off as predicting no change. Against internal photoemission, the conduction edges of insulators other than silica lay 0.5 eV too low on silicon, on average, and 0.5 eV too high on germanium. Barriers for holes were 0.7 eV too high on average, and Al₂O₃'s and HfO₂'s on silicon 0.9 to 2.3 eV too high. Nine of the alloy channels weren't compared, SiGe among them. The channel's gap, which the barrier for electrons subtracts, is unchecked, as are the density, the permittivity and the bonds.", "properties": {}}, "caveats": ["The potential feels no long-range field, and it sets where the ions near the interface end up, and so the interface's dipole. Melting eight pairs again in r²SCAN moved their mean barriers by up to 0.7 eV, and the standard errors leave that out.", "A stack has a gap if r²SCAN gives it over 0.3 eV at its one k-point. The others are averaged in, and the mean is unsound if they are the majority.", "By our own rule, a cell is partly crystallised if its cations' strongest Bragg peak is over half a perfect crystal's. Glassy ones have 0.15 to 0.4 of it, and some lie between.", "The hybrid's gaps of these glasses can miss those of real films by about 2 eV either way. Silica's is 9.9 eV against a measured 8.9 (Afanas'ev and Stesmans, 2000)."], "this_stack": {"electron_barrier_ev": 2.851, "hole_barrier_ev": 2.374, "r2scan_gap_at_one_k_point_ev": 1.445}, "mean_of_all_stacks": {"electron_barrier_ev": 2.627, "hole_barrier_ev": 2.598, "percent_with_a_gap": 100.0}, "partly_crystallised": false, "strongest_bragg_peak_of_the_cations": 0.198, "mean_atom_of_the_channel_faces": {"bonds_to_insulator_anions": 2.312, "bonds_to_insulator_cations": 0.188, "bonds_along_the_face": 0.0, "share_with_under_four_bonds": 0.062}, "largest_force_left_ev_angstrom": 0.089, "quench_ps": 13.8, "structure_from_learned_potential": {"lattice_angstrom": [[12.012, 0.0, 0.0], [0.0, 12.012, 0.0], [0.0, 0.0, 32.515]], "sites_fractional": [["In", 0.0206, 0.9799, 0.4863], ["In", 0.2248, 0.2677, 0.4705], ["In", 0.9958, 0.4939, 0.4465], ["In", 0.2167, 0.712, 0.4618], ["In", 0.5241, 0.0261, 0.4528], ["In", 0.7552, 0.2577, 0.4555], ["In", 0.4689, 0.4812, 0.4654], ["In", 0.7685, 0.7916, 0.4664], ["P", 0.1265, 0.3643, 0.4092], ["As", 0.3641, 0.1392, 0.4189], ["P", 0.1238, 0.8759, 0.425], ["As", 0.375, 0.6252, 0.4153], ["P", 0.6157, 0.3802, 0.4184], ["As", 0.8845, 0.1064, 0.4211], ["P", 0.6289, 0.8758, 0.4146], ["As", 0.8629, 0.6394, 0.4158], ["In", 0.995, 0.2367, 0.3699], ["In", 0.2463, 0.001, 0.3726], ["In", 0.0045, 0.7542, 0.371], ["In", 0.2473, 0.4985, 0.3682], ["In", 0.501, 0.25, 0.37], ["In", 0.7522, 0.0053, 0.3695], ["In", 0.5059, 0.7502, 0.3691], ["In", 0.7417, 0.5021, 0.3704], ["P", 0.125, 0.125, 0.3232], ["As", 0.375, 0.375, 0.3232], ["P", 0.125, 0.625, 0.3232], ["As", 0.375, 0.875, 0.3232], ["P", 0.625, 0.125, 0.3232], ["As", 0.875, 0.375, 0.3232], ["P", 0.625, 0.625, 0.3232], ["As", 0.875, 0.875, 0.3232], ["In", 0.004, 0.0, 0.2771], ["In", 0.246, 0.25, 0.2771], ["In", 0.004, 0.5, 0.2771], ["In", 0.246, 0.75, 0.2771], ["In", 0.504, 0.0, 0.2771], ["In", 0.746, 0.25, 0.2771], ["In", 0.504, 0.5, 0.2771], ["In", 0.746, 0.75, 0.2771], ["P", 0.125, 0.375, 0.2309], ["As", 0.375, 0.125, 0.2309], ["P", 0.125, 0.875, 0.2309], ["As", 0.375, 0.625, 0.2309], ["P", 0.625, 0.375, 0.2309], ["As", 0.875, 0.125, 0.2309], ["P", 0.625, 0.875, 0.2309], ["As", 0.875, 0.625, 0.2309], ["In", 0.004, 0.25, 0.1847], ["In", 0.246, 0.0, 0.1847], ["In", 0.004, 0.75, 0.1847], ["In", 0.246, 0.5, 0.1847], ["In", 0.504, 0.25, 0.1847], ["In", 0.746, 0.0, 0.1847], ["In", 0.504, 0.75, 0.1847], ["In", 0.746, 0.5, 0.1847], ["P", 0.125, 0.125, 0.1385], ["As", 0.375, 0.375, 0.1385], ["P", 0.125, 0.625, 0.1385], ["As", 0.375, 0.875, 0.1385], ["P", 0.625, 0.125, 0.1385], ["As", 0.875, 0.375, 0.1385], ["P", 0.625, 0.625, 0.1385], ["As", 0.875, 0.875, 0.1385], ["In", 0.0078, 0.9992, 0.0927], ["In", 0.2476, 0.2458, 0.0924], ["In", 0.0077, 0.4945, 0.0922], ["In", 0.2507, 0.7456, 0.0926], ["In", 0.5015, 0.0057, 0.0934], ["In", 0.7477, 0.2472, 0.0919], ["In", 0.5043, 0.5027, 0.0926], ["In", 0.7409, 0.7526, 0.0926], ["P", 0.1424, 0.3813, 0.0466], ["As", 0.3717, 0.1186, 0.0412], ["P", 0.1319, 0.8741, 0.0474], ["As", 0.3817, 0.6287, 0.0434], ["P", 0.6238, 0.3757, 0.0465], ["As", 0.8904, 0.1324, 0.0459], ["P", 0.6221, 0.8855, 0.0488], ["As", 0.8642, 0.6137, 0.0508], ["In", 0.0188, 0.2672, 0.0011], ["In", 0.2696, 0.9638, 0.9966], ["In", 0.9986, 0.742, 0.011], ["In", 0.2428, 0.5202, 0.9962], ["In", 0.4631, 0.2938, 0.0076], ["In", 0.7763, 0.9843, 0.0085], ["In", 0.5056, 0.7652, 0.9997], ["In", 0.7618, 0.4827, 0.9994], ["O", 0.2837, 0.2863, 0.7716], ["Hf", 0.2079, 0.4991, 0.5262], ["Hf", 0.8158, 0.7279, 0.8333], ["Hf", 0.3276, 0.2229, 0.8328], ["Hf", 0.9168, 0.0642, 0.6131], ["O", 0.0156, 0.2273, 0.9391], ["O", 0.9012, 0.3674, 0.4724], ["O", 0.0865, 0.3499, 0.8099], ["O", 0.0989, 0.0526, 0.6197], ["Hf", 0.1415, 0.1936, 0.6614], ["O", 0.5717, 0.5972, 0.6755], ["O", 0.5758, 0.4647, 0.7738], ["Hf", 0.9318, 0.7299, 0.6534], ["Hf", 0.5546, 0.8869, 0.5473], ["O", 0.3183, 0.4153, 0.4879], ["O", 0.2286, 0.4864, 0.7493], ["Hf", 0.2328, 0.4199, 0.6226], ["O", 0.6689, 0.2017, 0.8064], ["O", 0.3273, 0.4764, 0.5703], ["Hf", 0.854, 0.335, 0.9274], ["O", 0.0999, 0.7442, 0.6421], ["O", 0.872, 0.3131, 0.8633], ["Hf", 0.6391, 0.1435, 0.75], ["O", 0.2462, 0.871, 0.8442], ["Hf", 0.9617, 0.2916, 0.523], ["Ga", 0.7833, 0.3198, 0.5931], ["O", 0.371, 0.3957, 0.9716], ["Hf", 0.6276, 0.8507, 0.7781], ["O", 0.1091, 0.5826, 0.4837], ["O", 0.441, 0.5971, 0.7379], ["O", 0.2089, 0.9753, 0.9363], ["O", 0.1959, 0.1601, 0.8645], ["O", 0.4071, 0.3656, 0.6272], ["O", 0.0196, 0.5155, 0.7645], ["O", 0.3284, 0.0651, 0.593], ["O", 0.8394, 0.4027, 0.7937], ["Hf", 0.9672, 0.4412, 0.8376], ["O", 0.453, 0.1232, 0.8553], ["Hf", 0.1271, 0.7564, 0.8361], ["Hf", 0.3908, 0.4374, 0.7666], ["O", 0.7481, 0.2091, 0.7162], ["Hf", 0.3995, 0.952, 0.826], ["O", 0.2478, 0.7378, 0.7156], ["O", 0.587, 0.0543, 0.5702], ["Ga", 0.8672, 0.2652, 0.6874], ["Hf", 0.5688, 0.7547, 0.6337], ["O", 0.9562, 0.3457, 0.7225], ["O", 0.7501, 0.7527, 0.6567], ["O", 0.5207, 0.1319, 0.6444], ["O", 0.6438, 0.7062, 0.9699], ["Hf", 0.1408, 0.6363, 0.7485], ["Hf", 0.7647, 0.7846, 0.9433], ["Hf", 0.0571, 0.5944, 0.9219], ["O", 0.2858, 0.5571, 0.6595], ["O", 0.6569, 0.6907, 0.798], ["O", 0.2428, 0.7678, 0.585], ["Hf", 0.1292, 0.1193, 0.916], ["O", 0.0605, 0.1507, 0.5015], ["Hf", 0.2797, 0.5451, 0.8606], ["O", 0.8667, 0.8414, 0.9932], ["O", 0.9293, 0.7193, 0.9322], ["O", 0.2763, 0.17, 0.5218], ["O", 0.431, 0.9006, 0.8822], ["Hf", 0.1257, 0.8834, 0.6034], ["O", 0.0656, 0.7772, 0.7779], ["Hf", 0.2791, 0.7285, 0.6479], ["O", 0.9844, 0.1842, 0.5737], ["O", 0.7311, 0.4362, 0.9416], ["O", 0.781, 0.0201, 0.65], ["Hf", 0.4179, 0.1188, 0.5478], ["O", 0.4265, 0.7913, 0.6748], ["Hf", 0.3137, 0.1348, 0.7351], ["Ga", 0.5411, 0.4392, 0.8299], ["Ga", 0.4243, 0.5409, 0.6844], ["O", 0.9083, 0.8482, 0.5016], ["O", 0.7339, 0.9508, 0.9467], ["O", 0.9688, 0.4652, 0.9039], ["O", 0.4494, 0.9846, 0.5115], ["O", 0.4878, 0.2683, 0.5479], ["O", 0.4858, 0.1874, 0.7297], ["O", 0.9061, 0.3868, 0.9863], ["O", 0.3113, 0.15, 0.6715], ["O", 0.1153, 0.3594, 0.517], ["O", 0.3236, 0.6709, 0.894], ["Hf", 0.3987, 0.9875, 0.6477], ["O", 0.2919, 0.6498, 0.5159], ["Hf", 0.8351, 0.8201, 0.5587], ["O", 0.9657, 0.1708, 0.6618], ["O", 0.6536, 0.3991, 0.8603], ["O", 0.6348, 0.1336, 0.4823], ["O", 0.9489, 0.8848, 0.6127], ["O", 0.4618, 0.8785, 0.5998], ["O", 0.5455, 0.5086, 0.5243], ["Ga", 0.275, 0.3482, 0.929], ["O", 0.2506, 0.9049, 0.6459], ["O", 0.9643, 0.8072, 0.8507], ["O", 0.3195, 0.0759, 0.7945], ["Ga", 0.9392, 0.7972, 0.7459], ["O", 0.991, 0.6794, 0.7118], ["O", 0.1274, 0.7739, 0.9042], ["O", 0.1121, 0.504, 0.587], ["O", 0.4513, 0.3236, 0.8109], ["O", 0.4232, 0.6666, 0.6123], ["O", 0.3655, 0.9778, 0.7144], ["O", 0.6256, 0.7787, 0.7237], ["O", 0.7417, 0.7758, 0.8834], ["O", 0.4466, 0.8376, 0.7789], ["O", 0.9006, 0.8701, 0.6983], ["O", 0.1141, 0.964, 0.5466], ["O", 0.1497, 0.1813, 0.7252], ["Ga", 0.8805, 0.4687, 0.7442], ["O", 0.1568, 0.3574, 0.6742], ["O", 0.9659, 0.9993, 0.9133], ["Hf", 0.6154, 0.603, 0.7431], ["Ga", 0.6474, 0.0652, 0.6255], ["Hf", 0.4917, 0.4098, 0.5733], ["Ga", 0.6055, 0.1007, 0.8476], ["Hf", 0.12, 0.3532, 0.7506], ["O", 0.8166, 0.3599, 0.6471], ["O", 0.1997, 0.4888, 0.9321], ["Hf", 0.302, 0.8335, 0.9085], ["O", 0.8956, 0.4075, 0.5665], ["O", 0.2373, 0.2115, 0.9477], ["O", 0.8875, 0.5879, 0.8341], ["O", 0.6771, 0.8289, 0.5862], ["O", 0.7456, 0.6971, 0.5215], ["Hf", 0.7088, 0.5021, 0.6495], ["O", 0.8172, 0.8227, 0.7802], ["O", 0.6117, 0.3783, 0.6739], ["O", 0.1094, 0.5848, 0.8619], ["O", 0.7912, 0.1869, 0.9411], ["O", 0.505, 0.7313, 0.534], ["Ga", 0.7498, 0.3213, 0.8282], ["O", 0.1893, 0.2602, 0.6037], ["O", 0.8487, 0.9975, 0.5591], ["O", 0.926, 0.6903, 0.5821], ["O", 0.5873, 0.9304, 0.657], ["O", 0.6901, 0.9249, 0.5118], ["Ga", 0.6257, 0.6296, 0.5451], ["O", 0.7597, 0.534, 0.7173], ["O", 0.104, 0.6283, 0.9815], ["Ga", 0.8114, 0.0577, 0.9139], ["O", 0.8809, 0.5654, 0.6417], ["Ga", 0.9908, 0.8505, 0.905], ["O", 0.8, 0.232, 0.5202], ["Ga", 0.3741, 0.8245, 0.7282], ["Hf", 0.1467, 0.1302, 0.5614], ["Hf", 0.7229, 0.0884, 0.5339], ["O", 0.5676, 0.9863, 0.8103], ["Ga", 0.367, 0.7034, 0.5607], ["O", 0.6534, 0.4035, 0.5945], ["Ga", 0.9571, 0.5367, 0.5918], ["O", 0.369, 0.8377, 0.9685], ["O", 0.7579, 0.1677, 0.5962], ["Hf", 0.4873, 0.2803, 0.6724], ["O", 0.4122, 0.5292, 0.8243], ["O", 0.7354, 0.0569, 0.8667], ["Hf", 0.7336, 0.8946, 0.6892], ["O", 0.6405, 0.6134, 0.6017], ["O", 0.4053, 0.3966, 0.707], ["O", 0.2229, 0.6469, 0.8048], ["O", 0.3069, 0.3714, 0.8739], ["O", 0.6826, 0.9845, 0.7409]]}, "structure_after_r2scan": {"lattice_angstrom": [[12.012, 0.0, 0.0], [0.0, 12.012, 0.0], [0.0, 0.0, 32.515]], "sites_fractional": [["In", 0.0244, 0.9815, 0.486], ["In", 0.2247, 0.2658, 0.4696], ["In", 0.999, 0.4953, 0.4461], ["In", 0.2197, 0.7126, 0.4606], ["In", 0.5275, 0.0269, 0.4525], ["In", 0.7597, 0.2593, 0.4543], ["In", 0.4716, 0.4811, 0.4652], ["In", 0.7699, 0.7946, 0.4655], ["P", 0.1284, 0.3658, 0.4085], ["As", 0.366, 0.1395, 0.419], ["P", 0.1262, 0.8767, 0.4242], ["As", 0.3781, 0.6256, 0.4151], ["P", 0.6178, 0.381, 0.4178], ["As", 0.8877, 0.1059, 0.421], ["P", 0.6295, 0.8758, 0.4137], ["As", 0.864, 0.6398, 0.4158], ["In", 0.9965, 0.2378, 0.3702], ["In", 0.2481, 0.0018, 0.3729], ["In", 0.0053, 0.7548, 0.3714], ["In", 0.2495, 0.5002, 0.3685], ["In", 0.502, 0.2505, 0.3702], ["In", 0.7532, 0.0061, 0.3698], ["In", 0.506, 0.7505, 0.3689], ["In", 0.7433, 0.5032, 0.3704], ["P", 0.125, 0.125, 0.3232], ["As", 0.375, 0.375, 0.3232], ["P", 0.125, 0.625, 0.3232], ["As", 0.375, 0.875, 0.3232], ["P", 0.625, 0.125, 0.3232], ["As", 0.875, 0.375, 0.3232], ["P", 0.625, 0.625, 0.3232], ["As", 0.875, 0.875, 0.3232], ["In", 0.004, 0.0, 0.2771], ["In", 0.246, 0.25, 0.2771], ["In", 0.004, 0.5, 0.2771], ["In", 0.246, 0.75, 0.2771], ["In", 0.504, 0.0, 0.2771], ["In", 0.746, 0.25, 0.2771], ["In", 0.504, 0.5, 0.2771], ["In", 0.746, 0.75, 0.2771], ["P", 0.125, 0.375, 0.2309], ["As", 0.375, 0.125, 0.2309], ["P", 0.125, 0.875, 0.2309], ["As", 0.375, 0.625, 0.2309], ["P", 0.625, 0.375, 0.2309], ["As", 0.875, 0.125, 0.2309], ["P", 0.625, 0.875, 0.2309], ["As", 0.875, 0.625, 0.2309], ["In", 0.004, 0.25, 0.1847], ["In", 0.246, 0.0, 0.1847], ["In", 0.004, 0.75, 0.1847], ["In", 0.246, 0.5, 0.1847], ["In", 0.504, 0.25, 0.1847], ["In", 0.746, 0.0, 0.1847], ["In", 0.504, 0.75, 0.1847], ["In", 0.746, 0.5, 0.1847], ["P", 0.125, 0.125, 0.1385], ["As", 0.375, 0.375, 0.1385], ["P", 0.125, 0.625, 0.1385], ["As", 0.375, 0.875, 0.1385], ["P", 0.625, 0.125, 0.1385], ["As", 0.875, 0.375, 0.1385], ["P", 0.625, 0.625, 0.1385], ["As", 0.875, 0.875, 0.1385], ["In", 0.0051, 0.0017, 0.0923], ["In", 0.2465, 0.2472, 0.0914], ["In", 0.0067, 0.4952, 0.0918], ["In", 0.2491, 0.7474, 0.092], ["In", 0.4993, 0.0073, 0.0928], ["In", 0.7466, 0.2476, 0.0912], ["In", 0.5018, 0.5042, 0.0921], ["In", 0.74, 0.7525, 0.0924], ["P", 0.1403, 0.383, 0.0449], ["As", 0.3689, 0.1188, 0.0396], ["P", 0.1297, 0.8759, 0.0463], ["As", 0.3783, 0.6294, 0.042], ["P", 0.6201, 0.3761, 0.0456], ["As", 0.8875, 0.1319, 0.0439], ["P", 0.6186, 0.8835, 0.0482], ["As", 0.8614, 0.6127, 0.0502], ["In", 0.016, 0.2684, 0.9988], ["In", 0.2649, 0.9654, 0.9942], ["In", 0.9959, 0.7428, 0.0113], ["In", 0.2389, 0.5223, 0.9939], ["In", 0.4583, 0.2956, 0.0059], ["In", 0.7736, 0.9795, 0.0078], ["In", 0.5013, 0.766, 0.9979], ["In", 0.7571, 0.4833, 0.9982], ["O", 0.2817, 0.2897, 0.7698], ["Hf", 0.2138, 0.4995, 0.5248], ["Hf", 0.8145, 0.7336, 0.8309], ["Hf", 0.3216, 0.2262, 0.831], ["Hf", 0.9216, 0.0637, 0.6113], ["O", 0.0047, 0.2308, 0.9362], ["O", 0.9039, 0.3693, 0.4717], ["O", 0.0866, 0.3573, 0.809], ["O", 0.1023, 0.0519, 0.6187], ["Hf", 0.1413, 0.1954, 0.6603], ["O", 0.5741, 0.5989, 0.6745], ["O", 0.5749, 0.4692, 0.7739], ["Hf", 0.9363, 0.7306, 0.6518], ["Hf", 0.5594, 0.8868, 0.5466], ["O", 0.321, 0.4142, 0.4859], ["O", 0.2292, 0.489, 0.7472], ["Hf", 0.2375, 0.4195, 0.6214], ["O", 0.6691, 0.2068, 0.8059], ["O", 0.333, 0.4763, 0.5688], ["Hf", 0.8495, 0.3385, 0.9251], ["O", 0.104, 0.7434, 0.6401], ["O", 0.8699, 0.3187, 0.8611], ["Hf", 0.636, 0.14, 0.7509], ["O", 0.2439, 0.8771, 0.8414], ["Hf", 0.967, 0.292, 0.5221], ["Ga", 0.7891, 0.3209, 0.5937], ["O", 0.3655, 0.3967, 0.9695], ["Hf", 0.6269, 0.856, 0.7754], ["O", 0.1138, 0.5842, 0.4824], ["O", 0.4417, 0.6002, 0.7368], ["O", 0.2044, 0.9807, 0.9338], ["O", 0.1901, 0.1613, 0.863], ["O", 0.4102, 0.3644, 0.6263], ["O", 0.0216, 0.5167, 0.7604], ["O", 0.3299, 0.0661, 0.5913], ["O", 0.839, 0.4089, 0.7922], ["Hf", 0.9659, 0.4473, 0.8365], ["O", 0.4467, 0.1244, 0.8532], ["Hf", 0.1253, 0.7611, 0.8343], ["Hf", 0.3889, 0.4404, 0.7657], ["O", 0.7439, 0.2055, 0.7157], ["Hf", 0.3959, 0.9565, 0.8232], ["O", 0.2491, 0.7387, 0.7134], ["O", 0.593, 0.0544, 0.5692], ["Ga", 0.8649, 0.2614, 0.6876], ["Hf", 0.5731, 0.7556, 0.6334], ["O", 0.9545, 0.343, 0.7223], ["O", 0.7538, 0.7523, 0.6563], ["O", 0.5228, 0.1331, 0.6427], ["O", 0.6386, 0.7072, 0.9674], ["Hf", 0.1423, 0.6384, 0.747], ["Hf", 0.7596, 0.7851, 0.9409], ["Hf", 0.0511, 0.6011, 0.9201], ["O", 0.2906, 0.5574, 0.6578], ["O", 0.6571, 0.6967, 0.7963], ["O", 0.2461, 0.7662, 0.5829], ["Hf", 0.1199, 0.1223, 0.9138], ["O", 0.0713, 0.1527, 0.4992], ["Hf", 0.2738, 0.5476, 0.8603], ["O", 0.8647, 0.8391, 0.9905], ["O", 0.9239, 0.7218, 0.928], ["O", 0.2836, 0.1721, 0.5211], ["O", 0.4304, 0.9038, 0.8789], ["Hf", 0.1296, 0.8822, 0.6015], ["O", 0.0673, 0.7806, 0.7759], ["Hf", 0.283, 0.7284, 0.6459], ["O", 0.9909, 0.1818, 0.5714], ["O", 0.7301, 0.4448, 0.9393], ["O", 0.7848, 0.0198, 0.6475], ["Hf", 0.4235, 0.1197, 0.5472], ["O", 0.4289, 0.7933, 0.6734], ["Hf", 0.3134, 0.1359, 0.7335], ["Ga", 0.5361, 0.4417, 0.8296], ["Ga", 0.4279, 0.5415, 0.6836], ["O", 0.9123, 0.8482, 0.4997], ["O", 0.7301, 0.9517, 0.9456], ["O", 0.965, 0.4704, 0.9025], ["O", 0.4543, 0.9855, 0.5108], ["O", 0.4941, 0.2694, 0.5471], ["O", 0.4855, 0.1872, 0.7285], ["O", 0.899, 0.3847, 0.9851], ["O", 0.3106, 0.1487, 0.67], ["O", 0.1187, 0.3622, 0.5149], ["O", 0.3177, 0.6781, 0.8909], ["Hf", 0.4004, 0.9884, 0.6466], ["O", 0.2987, 0.6495, 0.5139], ["Hf", 0.8401, 0.8199, 0.5572], ["O", 0.9657, 0.1722, 0.66], ["O", 0.6508, 0.4032, 0.8593], ["O", 0.6392, 0.1346, 0.4808], ["O", 0.9522, 0.8837, 0.6105], ["O", 0.4652, 0.8809, 0.5985], ["O", 0.5505, 0.5077, 0.5235], ["Ga", 0.2685, 0.3506, 0.9272], ["O", 0.2545, 0.9042, 0.6435], ["O", 0.9625, 0.8141, 0.8479], ["O", 0.3119, 0.0787, 0.7926], ["Ga", 0.9424, 0.8014, 0.7437], ["O", 0.9934, 0.6824, 0.7099], ["O", 0.1235, 0.7803, 0.9021], ["O", 0.1181, 0.5043, 0.5854], ["O", 0.4488, 0.325, 0.8097], ["O", 0.4284, 0.6683, 0.6108], ["O", 0.3659, 0.9781, 0.713], ["O", 0.6244, 0.7818, 0.7221], ["O", 0.7384, 0.7792, 0.8809], ["O", 0.4463, 0.8404, 0.7775], ["O", 0.9065, 0.8741, 0.6957], ["O", 0.1189, 0.9636, 0.5449], ["O", 0.1495, 0.1834, 0.7236], ["Ga", 0.8807, 0.4701, 0.7423], ["O", 0.1586, 0.3592, 0.6727], ["O", 0.9586, 0.0035, 0.9106], ["Hf", 0.616, 0.6057, 0.7428], ["Ga", 0.6505, 0.0658, 0.6244], ["Hf", 0.4977, 0.41, 0.5729], ["Ga", 0.5998, 0.1051, 0.8452], ["Hf", 0.1191, 0.3561, 0.7493], ["O", 0.8191, 0.3606, 0.6478], ["O", 0.1998, 0.4956, 0.9283], ["Hf", 0.2999, 0.8399, 0.9058], ["O", 0.9022, 0.4051, 0.5663], ["O", 0.2231, 0.2173, 0.9471], ["O", 0.8885, 0.5952, 0.8297], ["O", 0.6823, 0.8296, 0.5852], ["O", 0.7493, 0.6982, 0.5201], ["Hf", 0.7134, 0.5052, 0.649], ["O", 0.8183, 0.8256, 0.777], ["O", 0.6136, 0.3805, 0.672], ["O", 0.1042, 0.5891, 0.8602], ["O", 0.7782, 0.1919, 0.9349], ["O", 0.5106, 0.7312, 0.533], ["Ga", 0.7474, 0.3291, 0.8264], ["O", 0.1922, 0.2608, 0.6027], ["O", 0.8553, 0.9977, 0.5567], ["O", 0.9315, 0.6894, 0.5801], ["O", 0.5926, 0.9309, 0.6556], ["O", 0.6939, 0.9253, 0.51], ["Ga", 0.631, 0.6288, 0.5443], ["O", 0.7597, 0.5365, 0.716], ["O", 0.0977, 0.6281, 0.9798], ["Ga", 0.8014, 0.0585, 0.9114], ["O", 0.8861, 0.5659, 0.6401], ["Ga", 0.9857, 0.8549, 0.9026], ["O", 0.8095, 0.2266, 0.5172], ["Ga", 0.3754, 0.8246, 0.7267], ["Hf", 0.1552, 0.1298, 0.5608], ["Hf", 0.7282, 0.0878, 0.5323], ["O", 0.562, 0.003, 0.8022], ["Ga", 0.3719, 0.7026, 0.5592], ["O", 0.6598, 0.4047, 0.5933], ["Ga", 0.9632, 0.5367, 0.5906], ["O", 0.3661, 0.8415, 0.9656], ["O", 0.7635, 0.1692, 0.5942], ["Hf", 0.4914, 0.2815, 0.6719], ["O", 0.407, 0.5305, 0.824], ["O", 0.7229, 0.0445, 0.8646], ["Hf", 0.7392, 0.8964, 0.6878], ["O", 0.6457, 0.6138, 0.6008], ["O", 0.4092, 0.3976, 0.7065], ["O", 0.2202, 0.6485, 0.8037], ["O", 0.3013, 0.3708, 0.872], ["O", 0.6887, 0.9851, 0.7389]]}, "definitions": "The barrier for holes is the channel's valence edge less the insulator's, and that for electrons is the insulator's conduction edge less the channel's. By our own rule, the glass's valence edge passes over one filled level for every 20 anions, which in oxides usually puts it 0.2 to 0.7 eV under the highest, and with nitrogen can put it further. Its conduction edge passes over up to as many empty levels that are spread over fewer than ten atoms.", "run_times": ["r²SCAN and HSE06 on the channel's crystal in our DFT code (8 atoms): 118 s on 16 vCPUs (AMD EPYC).", "melt, quench and vibrations of the glass with PET-MAD, 6 runs (114 atoms): 1,248 to 3,515 s each on 4 vCPUs (AMD EPYC, Intel Xeon).", "r²SCAN relaxation of the glass in our DFT code, 6 runs (114 atoms): 141 to 385 s each on 16 vCPUs (AMD EPYC).", "levels of the glass in our DFT code, once with HSE06 and twice with dielectric-dependent PBE0, 6 runs (114 atoms): 635 to 1,113 s each on 16 vCPUs (AMD EPYC, Intel Xeon).", "melt and quench of the insulator on the channel with PET-MAD, 10 runs (251 atoms): 736 to 4,495 s each on 16 vCPUs (AMD EPYC, Intel Xeon).", "r²SCAN relaxation of the stack in our DFT code, 10 runs (251 atoms): 392 to 1,135 s each on 16 vCPUs (AMD EPYC, Intel Xeon)."]}